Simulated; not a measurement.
{"formula": "Ca5(BO3)3F", "space_group": "Cm", "property": "relaxed structure and ground state", "method": {"name": "r²SCAN", "program": "VASP 6.6.1", "in_general": "The crystal is relaxed with density functional theory in VASP, a plane-wave PAW code, using r²SCAN, a meta-GGA functional, with spin. DFT starts from a learned potential's guess (PET-MAD or PET-OMat) where that lies near the starting structure, and from the starting structure too where the guess goes far. A few collinear magnetic orders are tried wherever a moment survives, and the relaxation keeps the starting symmetry unless such an order lowers it. All this is at 0 K, for perfectly ordered crystals, without zero-point energy, spin–orbit coupling, a Hubbard U or long-range dispersion forces. VASP gives the energies, forces and stresses, and our own optimiser moves the atoms and the cell, with the stress corrected for the finite cutoff."}, "values": {"volume_Å3_per_atom": 12.54, "density_g_per_cm3": 2.91, "formation_energy_eV_per_atom": -3.237, "cohesive_energy_eV_per_atom": 6.29, "band_gap_eV": 4.91, "least_direct_gap_eV": 4.91, "magnetic_order": "none"}, "structure": {"cell": {"a": 8.118, "b": 16.031, "c": 3.531, "beta": 100.79}, "sites": [["Ca", "2a", 0, 0, 0], ["Ca", "4b", 0.1121, 0.3824, 0.2932], ["Ca", "4b", 0.2351, 0.1782, 0.6357], ["B", "2a", 0.3542, 0, 0.6757], ["B", "4b", 0.4194, 0.304, 0.0493], ["O", "2a", 0.1823, 0, 0.5872], ["O", "4b", 0.057, 0.1453, 0.06], ["O", "4b", 0.264, 0.3272, 0.8476], ["O", "4b", 0.4322, 0.2282, 0.2364], ["O", "4b", 0.4413, 0.0742, 0.7209], ["F", "2a", 0.7953, 0, 0.3926]], "relaxed_in": "r²SCAN", "starting_structure": "a measured one from the Crystallography Open Database", "before_relaxation": {"space_group": "Cm", "cell": {"a": 8.129, "b": 16.051, "c": 3.539, "beta": 100.94}, "sites": [["Ca", "2a", 0, 0, 0], ["Ca", "4b", 0.1125, 0.3825, 0.2958], ["Ca", "4b", 0.2343, 0.1782, 0.6337], ["B", "2a", 0.3556, 0, 0.674], ["B", "4b", 0.42, 0.3043, 0.047], ["O", "2a", 0.1826, 0, 0.581], ["O", "4b", 0.0566, 0.1439, 0.055], ["O", "4b", 0.263, 0.3278, 0.843], ["O", "4b", 0.4359, 0.2293, 0.235], ["O", "4b", 0.444, 0.0737, 0.722], ["F", "2a", 0.7952, 0, 0.388]]}}, "measured": ["Measured at an unlisted temperature: a = 8.129 Å, b = 16.051 Å, c = 3.539 Å and β = 100.94° (Acta Crystallographica C 45, 1861, 1989; COD 2018872). The relaxed volume is 0.4% smaller. In the measured cell, the relaxed fractional coordinates put every atom within 0.03 Å of its measured place."], "notes_on_the_results": {"notes": ["Relaxed Ca₅(BO₃)₃F: space group Cm, 18 atoms in the primitive cell, 12.54 Å³ per atom, 2.91 g/cm³", "Neighbours: Ca1 has 4 O (1 at 2.26, 1 at 2.31 and 2 at 2.38 Å) and 2 F at 2.35 and 2.45 Å [CaO₄F₂ octahedron, angles 81 to 101°]. Ca2 has 5 O at 2.28 to 2.35 Å and 1 F at 2.39 Å [CaO₅F octahedron, angles 80 to 99°]. Ca3 has 8 O (6 at 2.32 to 2.54 and 2 at 2.89 to 3.00 Å). B1 and B2 have 3 O at 1.37 to 1.38 Å. O1 has 1 B at 1.37 Å and 4 Ca (1 at 2.26, 1 at 2.31 and 2 at 2.89 Å). O2, O3 and O5 have 1 B at 1.38 Å and 3 Ca at 2.29 to 2.50 Å. O4 has 1 B at 1.38 Å and 4 Ca (3 at 2.28 to 2.54 and 1 at 3.00 Å). F has 4 Ca (1 at 2.35, 2 at 2.39 and 1 at 2.45 Å). The shortest Ca–B distance is 2.76 Å and Ca–Ca 3.53 Å.", "Formation energy: −3.237 eV per atom, from fcc Ca (space group Fm-3m), α-rhombohedral B (space group R-3m), O₂ molecules and F₂ molecules.", "Magnetism: no moments survive from a start with parallel spins.", "Band gap (r²SCAN): 4.91 eV, direct, at Γ."]}, "run_times": {"this_calculation": ["VASP, r²SCAN single point (18 atoms, 20 k-points, spin-polarised, light settings): 3.4 min on 4 vCPUs (Intel Xeon).", "VASP, r²SCAN single point (18 atoms, 84 k-points): 3.6 min on 16 vCPUs (AMD EPYC).", "The learned potential PET-OMat, finite-difference Hessian to precondition DFT's relaxation (18 atoms): 14 s on 4 vCPUs (AMD EPYC).", "VASP, r²SCAN relaxation (18 atoms, 20 k-points, 2 steps): 3.0 min on 16 vCPUs (AMD EPYC).", "VASP, r²SCAN single point with band energies (18 atoms, 48 k-points, bands at 109 k-points): 3.1 min on 16 vCPUs (AMD EPYC).", "Together these used 2.8 vCPU-hours."]}}